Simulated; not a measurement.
{"formula": "Th3N4", "space_group": "R-3m", "property": "relaxed structure and formation energy", "method": {"name": "r²SCAN", "program": "our DFT code", "known_error": "On compounds other than oxides and halides in our tests, it missed measured formation enthalpies by 0.06 eV per atom and volumes by 1.6% on average. Its competing phases and elements may have used any of our builds. Put on one zero, their energies agreed within 0.13 meV per atom in nine of ten, but about one magnetic run in fifty ended in another state."}, "notes": ["A learned potential took the relaxation's first steps, and DFT finished it. No distortion of lower symmetry was looked for, except any that an order of spins or orbitals brings, so the crystal may be unstable against one.", "The values with spin–orbit coupling rest on a further run, with no atom moved. All the others leave it out. In our tests on ThN and ThTe, the coupling raised the formation energy by 0.01 eV per atom in our DFT code, but by 0.06 and 0.03 in VASP.", "The hull is built from a list of measured and predicted phases of these elements, in the same method. Most of those were relaxed by a learned potential and then loosely by DFT, which in a few left the potential's cell as it was.", "In our tests the cohesive energies of Th to Cm missed by up to 1 eV per atom.", "A label such as Th1 counts that element's sites, in the structure's order.", "The formation energy is relative to fcc Th and N₂ molecules.", "Thorium has no stable isotope, so this crystal is radioactive.", "The gap in r²SCAN is typically 20 to 30% too narrow, by our tests."], "structure": {"cell": {"a": 3.874, "c": 27.468}, "sites": [["Th", "3a", 0, 0, 0], ["Th", "6c", 0, 0, 0.2219], ["N", "6c", 0, 0, 0.1325], ["N", "6c", 0, 0, 0.377]], "relaxed_in": "r²SCAN", "before_relaxation": {"source": "a measured one from the Crystallography Open Database", "space_group": "R-3m", "cell": {"a": 3.875, "c": 27.39}, "sites": [["Th", "3a", 0, 0, 0], ["Th", "6c", 0, 0, 0.2221], ["N", "6c", 0, 0, 0.132], ["N", "6c", 0, 0, 0.3766]]}}, "values": {"formation_energy_eV_per_atom": -1.84, "energy_above_hull_meV_per_atom": 0, "cohesive_energy_eV_per_atom": 7.12, "band_gap_eV": 1.78, "gap_is_direct": false, "least_direct_gap_eV": 2.21, "density_g_per_cm3": 10.5, "volume_Å3_per_atom": 17.0, "magnetic_order": "none", "formation_energy_with_spin_orbit_eV_per_atom": -1.841, "band_gap_with_spin_orbit_eV": 1.69, "least_direct_gap_with_spin_orbit_eV": 2.11, "dimensions_of_bonding": 3, "is_polar": false, "nearest_neighbours_Å": {"Th–N": 2.31}, "neighbours": {"Th1": "6 N at 2.54 Å and 12 Th (6 at 3.79 and 6 at 3.87 Å) [ThN₆ octahedron, angles 80 to 100°]", "Th2": "7 N (3 at 2.31, 1 at 2.45 and 3 at 2.91 Å) and 12 Th (3 at 3.77, 3 at 3.79 and 6 at 3.87 Å)", "N1": "4 Th (3 at 2.31 and 1 at 2.45 Å)", "N2": "6 Th (3 at 2.54 and 3 at 2.91 Å)"}, "lowest_mixture_of_other_formulas": [{"formula": "Th2N3", "space_group": "P-3m1", "share_of_atoms": 0.714, "formation_energy_eV_per_atom": -1.557, "structure_is_from": "the Materials Project"}, {"formula": "ThN", "space_group": "Fm-3m", "share_of_atoms": 0.286, "formation_energy_eV_per_atom": -1.728, "structure_is_from": "the Materials Project"}], "energy_above_that_mixture_meV_per_atom": -234}, "measured": ["Measured at an unlisted temperature: a = 3.875 Å and c = 27.390 Å (Bowman and Arnold, Acta Crystallographica B 27, 243, 1971; COD 2107066). The relaxed volume is 0.2% larger. In the measured cell, the relaxed fractional coordinates put every atom within 0.02 Å of its measured place.", "Measured: band gap 1.7 eV.", "Measured: density 10400 kg/m³ (hexagonal).", "Measured: density 10.5 g/cm³ (rhombohedral, theoretical density).", "Measured: density 10.55 g/cm³ (hexagonal, X-ray).", "Measured: formation enthalpy -1290 kJ/mol (298 K).", "Measured: formation enthalpy -309.6 kcal/mol (298 K, reaction bomb calorimetry).", "Measured: formation enthalpy -1315 kJ/mol (298.15 K, National Bureau of Standards evaluation of thermochemical measurements).", "Measured: volume 16.94 Å³/atom (diffraction).", "Measured: volume 16.96 Å³/atom (diffraction)."], "notes_on_the_results": {"notes": ["Through its 6 N, Th1 shares edges with 12 Th, and corners with 6 Th (Th–N–Th 168°). Through its 7 N, Th2 shares edges with 12 Th, and corners with 3 Th.", "Another structure of this formula, one built by analogy with a form of Zr₃N₄, in space group Pnma, is level with the crystal, and has nearly the same volume.", "The relaxed crystal is itself among the listed phases, one from the Materials Project, and the Materials Project or the COD lists a sample in its space group.", "No moments survive from a start with parallel spins.", "The band gap is indirect, from a point near k = (0.31, 0.35, 0.81) to the zone-boundary point k = (0, 0.5, 1). The least direct gap lies at a point near k = (0.29, 0.35, 1). Here k is in the reciprocal axes of the conventional cell."]}, "run_times": {"relaxation_and_ground_state": ["Our DFT code, r²SCAN single point, 3 runs (7 atoms): from 5 s (64 k-points) to 8 s (432 k-points) on 4 vCPUs (AMD EPYC), summing to 20 s.", "Our DFT code, r²SCAN relaxation (7 atoms, 100 k-points, 7 steps): 10 s on 4 vCPUs (AMD EPYC).", "Our DFT code, r²SCAN single point with band energies, 3 runs (7 atoms, 100 k-points): from 7 s (bands at 19 k-points) to 8 s (bands at 46 k-points) on 4 vCPUs (AMD EPYC), summing to 23 s.", "Our DFT code, r²SCAN+SOC single point with band energies (7 atoms, 64 k-points, bands at 12 k-points): 11 s on 4 vCPUs (AMD EPYC).", "Together these used 4.3 vCPU-minutes."]}}